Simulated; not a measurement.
{"formula": "CaWO4", "space_group": "I4_1/a", "property": "dielectric response", "method": {"name": "r²SCAN perturbation theory, at 0 K", "program": "dft", "known_error": "In our tests against measurements, in r²SCAN, electronic permittivities under 5, in transition metals' compounds, were typically 10% off (4 crystals), and static ones under 20 were 4% off (85, mostly measured at room temperature)."}, "notes": ["The indices and the reflectance, at normal incidence, hold well below the gap and above the vibrations, and the polarisability is by Clausius and Mossotti's relation. A single permittivity is a mean over directions, and the single index and the reflectance follow from the mean electronic permittivity. The principal indices are listed lowest first, and the birefringence is their spread.", "Tensors have x along a and y in the plane of a and b, and a Born tensor is that of the atom at its site's listed position, with a row for each direction of the field.", "The listed frequencies are harmonic, at Γ and transverse, with each degenerate set given once. Stability away from Γ wasn't calculated.", "The values leave out spin–orbit coupling.", "The remaining notes are on the crystal's structure and ground state.", "In a wide-gap oxide of Ti, V, Nb, Ta, Mo or W, the gap in r²SCAN is typically 0 to 15% below the measured edge of absorption, by our tests."], "structure": {"origin_choice": 2, "cell": {"a": 5.241, "c": 11.345}, "sites": [["Ca", "4a", 0, 0.25, 0.125], ["W", "4b", 0, 0.25, 0.625], ["O", "16f", 0.1539, 0.0086, 0.7109]], "relaxed_in": "r²SCAN", "starting_structure": "a measured one from the Crystallography Open Database"}, "values": {"static_permittivity": 10.3, "electronic_permittivity": 3.61, "ionic_permittivity": 6.73, "refractive_index": 1.9, "principal_refractive_indices": [1.895, 1.895, 1.906], "birefringence": 0.011, "reflectance_below_the_gap": 0.096, "electronic_polarisability_Å3_per_formula_unit": 8.65, "static_permittivity_tensor": [[10.9, 0, 0], [0, 10.9, 0], [0, 0, 9.27]], "electronic_permittivity_tensor": [[3.59, 0, 0], [0, 3.59, 0], [0, 0, 3.63]], "born_charges_e": [{"site": "Ca", "mean": 2.81, "tensor": [[2.9, -0.16, 0], [0.16, 2.9, 0], [0, 0, 2.64]]}, {"site": "W", "mean": 4.6, "tensor": [[4.47, 0.26, 0], [-0.26, 4.47, 0], [0, 0, 4.87]]}, {"site": "O", "mean": -1.85, "tensor": [[-1.61, 0.66, -0.65], [0.71, -2.07, 0.67], [-0.51, 0.79, -1.88]]}], "infrared_active_frequencies_cm-1": [145, 176, 201, 240, 307, 436, 784, 793], "permittivity_that_each_adds": [0.83, 0.1, 2.63, 1.38, 0.76, 0.08, 0.32, 0.63], "other_optical_frequencies_cm-1": [85, 119, 195, 216, 223, 270, 278, 333, 333, 403, 406, 442, 799, 840, 920, 925], "highest_polar_longitudinal_frequency_cm-1": 903}, "measured": ["The measured highest Raman-active phonon that isn't an LO mode is 910 cm⁻¹, by Raman scattering, on a single crystal (Frank et al., Crystals, 2019).", "The measured static permittivity is 9.03, along c, at 295 K, by microwave whispering-gallery modes, on a single crystal (Hartman et al., arXiv:2507.21662, 2025).", "The measured static permittivity is 10.76, in the basal plane, at 295 K, by microwave whispering-gallery modes, on a single crystal (Hartman et al., arXiv:2507.21662, 2025).", "The measured refractive index is 1.892, for light of 2,000 nm polarised along c, by minimum deviation in a prism, on a single crystal (Bond, Journal of Applied Physics, 1965).", "The measured refractive index is 1.879, for light of 2,000 nm polarised in the basal plane, by minimum deviation in a prism, on a single crystal (Bond, Journal of Applied Physics, 1965).", "A measured frequency includes anharmonicity, which a harmonic one leaves out, and a mode that the measurement doesn't see can lie higher.", "A static permittivity can change greatly with temperature where a phonon is soft.", "An index that is measured with visible or near-infrared light lies above its long-wavelength limit, and the more so the nearer the light is to the gap.", "Measured: electronic permittivity 3.65 (scheelite, in the basal plane).", "Measured: electronic permittivity 3.75 (scheelite, along c).", "Measured: highest zone-centre phonon 911 cm⁻¹ (room-temperature Raman scattering).", "Measured: highest zone-centre phonon 912 cm⁻¹ (scheelite, quoted from earlier observation).", "Measured: highest zone-centre phonon 912 cm⁻¹ (scheelite, single crystal, Raman, Ag mode).", "Measured: refractive index 1.9 (scheelite, at 589 nm).", "Measured: refractive index 1.92 (at 430 nm).", "Measured: refractive index 1.92 (tetragonal, anisotropic).", "Measured: size of the birefringence 0.017 (scheelite, single crystal, natural gem mineral).", "Measured: size of the birefringence 0.016 (scheelite, single crystal, at 589 nm).", "Measured: size of the birefringence 0.016 (scheelite, at 589 nm, natural).", "Measured: static permittivity 10 (ceramic, microwave frequency, sintered 1150 C)."], "ground_state": {"method": "r²SCAN", "program": "dft", "energy_above_hull_meV_per_atom": 0, "magnetic_order": "none"}, "notes_on_the_results": {"notes": ["Of the 6.73 that the ions add to the mean permittivity, 2.63 comes from the vibration at 201 cm⁻¹ (kinetic energy 83% Ca and 12% W), 1.38 from that at 240 cm⁻¹ (75% O and 23% Ca) and 0.83 from that at 145 cm⁻¹ (95% O). The polar vibrations' mean frequency, weighted by what each adds and taken over inverse squares, is 218 cm⁻¹.", "The lowest optical vibration's kinetic energy is 84% W and 14% O, and the highest one's 100% O.", "The structure's symmetry forbids piezoelectricity.", "The remaining notes are on the crystal's structure and ground state.", "An estimate puts this formula's other structure higher. It rests on a stored DFT result in the DFT code's r²SCAN+rVV10, shifted by a fit to the scale of the DFT code's r²SCAN. Only the shift depends on a structure that a learned potential relaxed."]}, "run_times": {"this_property": ["r²SCAN DFPT Γ-point phonons, permittivity and Born charges with their ground state (12 atoms, 75 k-points): 3.7 min on 16 vCPUs (Intel Xeon)."]}}